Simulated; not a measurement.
{"formula": "TiBr2F", "space_group": "Immm", "property": "one free layer's structure and bands, and the energy to peel it off the crystal", "method": {"name": "r²SCAN+U+rVV10 (U = 1.4 eV on Ti), with HSE06 for the gap that is marked so", "program": "dft", "known_error": "Layers with moments or a Hubbard U are all but untested against measurement, and in our tests of r²SCAN+rVV10 on others its exfoliation energies lay within the wide scatter of measurements for three crystals and 35% under the one measurement for a fourth, the gaps of 11 monolayers were on average a fifth narrower than tunnelling spectra give on a substrate (which itself narrows them), and the ionisation energies of three dichalcogenides were within 0.15 eV of the usual values on a substrate, so that with the narrow gaps their affinities came out 0.4 to 0.6 eV too large, while wide-gap BN's ionisation energy was 1.5 eV too small. Those tests were all without HSE06."}, "notes": ["The gap is called direct or indirect in the zone of the layer's magnetic cell.", "The layer's gap and levels depend on the Hubbard U, and on the program: in our tests on three such layers, two programs' gaps differed by 0.03 to 0.5 eV.", "The layer's values leave out spin–orbit coupling.", "The free layer keeps the order of spins that it has within the crystal, and no other was tried.", "The shortest contact between the crystal's layers is Br–Br.", "The layer was relaxed with about 14 Å of vacuum between its images, keeping its symmetry, and wasn't tested for distortions or unstable vibrations. Its cell is converged to about 0.3% by its stress, with any steps made between relaxations in fixed cells.", "The space group and the ground state are the bulk crystal's, as are the sizes of the errors in the later notes, though their warnings about the method hold for the layer too.", "The remaining notes are on the crystal's structure and ground state.", "In our tests on five chlorides and bromides, the gap in r²SCAN with a U was up to 1.5 eV too narrow. We have tested no fluoride, whose gap may be several eV too narrow.", "r²SCAN+U+rVV10 can choose the wrong magnetic order, or give one to a crystal that really has none.", "A U can give moments to a compound with one d electron that really has none, as it does the metal SrVO₃, and VO₂, whose ions really pair."], "caution": "Some of these results are doubtful; see the notes after them.", "values": {"exfoliation_energy_meV_per_Å2": 13.3, "exfoliation_energy_meV_per_atom": 48, "layer_band_gap_eV": 1.71, "layer_gap_is_direct": false, "layer_least_direct_gap_eV": 1.84, "layer_valence_top_at": "S", "layer_conduction_bottom_at": "Γ", "layer_band_gap_hse06_eV": 2.62, "layer_ionisation_energy_eV": 6.61, "layer_electron_affinity_eV": 4.9, "layer_magnetic_order": "antiferromagnetic", "layer_thickness_between_outermost_nuclei_Å": 3.65, "layer_strain_when_freed_percent": {"least": -0.4, "greatest": 0.0}, "layer_spacing_in_the_crystal_Å": 6.42, "shortest_contact_between_layers_Å": 3.88}, "structure": {"free_layer": {"layer_group_in_its_standard_setting": "pmmm", "cell": {"a": 3.903, "b": 7.376, "gamma": 90.0}, "columns": ["element", "x", "y", "height_Å", "moment_within_its_sphere_μB"], "atoms": [["Ti", 0.5, 0.25, 0.0, -0.67], ["Ti", 0.5, 0.75, 0.0, 0.67], ["Br", 0.5, 0.0, -1.823, 0.0], ["Br", 0.5, 0.5, -1.823, 0.0], ["Br", 0.5, 0.0, 1.823, 0.0], ["Br", 0.5, 0.5, 1.823, 0.0], ["F", 0.0, 0.25, 0.0, 0.02], ["F", 0.0, 0.75, 0.0, -0.02]], "relaxed_in": "r²SCAN+U+rVV10 (U = 1.4 eV on Ti)"}, "bulk_crystal": {"cell": {"a": 3.702, "b": 3.902, "c": 12.842}, "sites": [["Ti", "2a", 0, 0, 0], ["Br", "4j", 0.5, 0, 0.1413], ["F", "2d", 0.5, 0, 0.5]], "relaxed_in": "r²SCAN+U+rVV10 (U = 1.4 eV on Ti)", "starting_structure": "a calculated one, made by putting other elements into a structure from the Materials Project or the Crystallography Open Database and relaxing it with the learned potential PET-OMat"}}, "ground_state": {"method": "r²SCAN+U+rVV10", "program": "dft", "energy_above_hull_meV_per_atom": 0, "magnetic_order": "antiferromagnetic"}, "notes_on_the_results": {"notes": ["Where the edges lie is less sure than the gap, since other valleys may come close.", "In HSE06, by the DFT code, at the same positions and without spin–orbit coupling, the layer's gap is 2.62 eV. The crystal's gap in HSE06 is 2.52 eV.", "The cell given is the layer's magnetic one, with 2 times the area of its chemical cell.", "Its electrons with a Hubbard U keep the orbitals that they fill in the crystal.", "The remaining notes are on the crystal's structure and ground state.", "Learned potentials relaxed some other structures of this formula and put them higher, and DFT didn't calculate them, so one may still be lower."]}, "run_times": {"this_property": ["r²SCAN+U+rVV10 single point, 4 runs (8 atoms, spin-polarised): from 8 s (90 k-points) to 23 s (18 k-points, cell with vacuum) on 4 vCPUs (AMD EPYC), summing to 57 s.", "r²SCAN+U+rVV10 single point (8 atoms, 90 k-points, spin-polarised): 6 s on 16 vCPUs (AMD EPYC).", "r²SCAN+U+rVV10 relaxation in a fixed cell, 4 runs (8 atoms, 18 k-points, spin-polarised, cell with vacuum): from 10 s (3 steps) to 14 s (4 steps) on 16 vCPUs, summing to 47 s.", "r²SCAN+U+rVV10 single point with band energies, 2 runs (8 atoms, 18 k-points, spin-polarised, cell with vacuum): 18 s (bands at 46 k-points) and 19 s (bands at 32 k-points) on 16 vCPUs (AMD EPYC).", "HSE06 single point with band energies, 2 runs (8 atoms, spin-polarised): 9 s (36 k-points, bands at 1 k-point) and 19 s (18 k-points, bands at 4 k-points) on 16 vCPUs (AMD EPYC).", "Together these used 35 vCPU-minutes."]}}